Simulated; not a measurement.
{"film": "amorphous In₂O₃", "guest": "Ba", "method": "Plane-wave PAW DFT in our DFT code, at Γ, in fixed periodic cells with one added atom of the guest. Many starts were proposed by a learned potential, and r²SCAN found every structure here, with a cutoff of 330 eV, coarse grids and a held total spin. Energies are single points at those structures, with a free spin and the program's search for lower electronic states, in r²SCAN, r²SCAN+rVV10 and PBEsol at 570 eV, and in HSE06 and DD-PBE0 at 510 eV. (The cutoffs are smooth, and the program's warnings quote their upper ends, 10% higher.) Another method may prefer another site, spin or path than r²SCAN's. DD-PBE0 is PBE0 with 1/ε∞ of exact exchange, here 0.23. A full shell with a wide gap was tested for a magnetic state only in r²SCAN. There is no spin–orbit coupling, and no thermal or zero-point term. A cell's highest filled and lowest empty Kohn–Sham levels are given where they lie at the guest, shifted for its images, which can put them outside the gap.", "cells": "The film is modelled by 6 periodic cells, with no surface, which were chosen from 8 for a low energy and a wide gap. First the learned potential PET-MAD-S 1.6 quenched them from the melt at a median rate of about 60 K/ps, with springs to keep hot anions from pairing. r²SCAN, in an earlier build of our DFT code, then aged each by keeping whichever of over 100 local disturbances lowered it, and r²SCAN+rVV10 relaxed it to zero stress. This record uses 2 of them.", "check_against_measurements": "We found no measured energy of solution or charge level to check these against. Ten ions' bonds in silica, two silicate glasses and As₂Se₃ were a mean of 3.7% from those in X-ray absorption, and mostly too long, which missed our mark of 3%. The measured ions have compensating charges nearby, which these lack, and six are in a glass of another composition.", "known_errors": "Cells scatter by a median 0.14 eV, and in 10 trials another seed's first search moved the stablest energy by a mean of 0.15 eV (each about 6% of a typical one), and at worst by 0.65 eV. In cells four times as large, 9 energies at charge +1 moved by a mean of 0.02 eV (about 1%), 16 at +2 by 0.10 eV (2%), and 10 at higher charges by 0.25 eV (5%), and at worst by 0.53 eV. About a tenth of charged sites have a potential that is centred away from the guest, and can be further off. VASP's r²SCAN, at the same structures, differed from 21 energies of solution by a mean of 0.04 eV (1.5%). A search twice as hard found a site over 0.1 eV lower for 16 of 81 charges, and ended that much higher for 3. Real films have rarer and deeper sites, and other defects, than a few small cells do, and their density may differ.", "film_alone": {"atoms_in_a_cell": {"In": 42, "O": 63}, "density_g_per_cm3": 7.13, "r²SCAN_permittivity_at_Γ_as_a_median_of_three_cells": {"static": 15.25, "optical": 4.4}, "gap_at_Γ_eV": {"r²SCAN": 1.14, "r²SCAN+rVV10": 1.1, "PBEsol": 0.56, "HSE06": 2.1, "DD-PBE0": 2.64}}, "definitions": "An energy of solution is that of moving one atom from its own crystal (bcc Ba, relaxed in each semilocal method on a dense mesh), or from the vacuum, to the lowest site found in a cell. Any electrons go to or from the middle of that method's gap. A real contact sets another Fermi level, and each eV higher adds the charge × 1 eV, so a negative energy needn't mean that the metal dissolves. A charge is the whole cell's, and needn't be the guest's oxidation state. Its images are corrected by Kumagai and Oba's scheme. Charges from 0 to +2 were tried. A learned potential relaxed over 100 starts in a cell, in its voids and its bonds, and at each charge r²SCAN relaxed the lowest few and some others. In cell 1 r²SCAN also started from low sites found there for Ca. In cell 2 r²SCAN also started from low sites found there for Pb and Sr. The guest replaces no atom, so a slow reaction with the film could end lower. A charge has values only if r²SCAN leaves no loose electron, hole or spin in the film in at least half of the cells, though the film's own bonds may take up or give a pair of electrons. A level under 0 or over the gap lies in a band. Two of the film's atoms count as bonded up to 0.33 Å over their covalent radii's sum, unless both are Si, Ge, B or P and they share two or more N, O or C neighbours. A bond is listed as broken or made only if their distance also changes by over 0.5 Å, and a metal's contacts with metals, Si or Ge aren't listed.", "stablest_charge_at_mid-gap": {"r²SCAN": "+2", "r²SCAN+rVV10": "+2", "PBEsol": "+2", "HSE06": "+2", "DD-PBE0": "+2"}, "its_mean_energy_of_solution_eV": {"from_its_crystal": {"r²SCAN": -5.11, "r²SCAN+rVV10": -5.55, "PBEsol": -5.26}, "from_the_free_atom": {"r²SCAN": -7.13, "r²SCAN+rVV10": -7.74, "PBEsol": -7.38, "HSE06": -7.23, "DD-PBE0": -7.22}}, "references'_moments_μB": {"an_atom_of_its_crystal": {"r²SCAN": 0.0, "r²SCAN+rVV10": 0.1, "PBEsol": 0.0}}, "methods_agree_on": {"the_sign_from_its_crystal": true, "the_sign_from_the_free_atom": true}, "by_charge": {"+2": {"mean_from_its_crystal_eV": {"r²SCAN": -5.11, "r²SCAN+rVV10": -5.55, "PBEsol": -5.26}, "mean_from_the_free_atom_eV": {"r²SCAN": -7.13, "r²SCAN+rVV10": -7.74, "PBEsol": -7.38, "HSE06": -7.23, "DD-PBE0": -7.22}, "r²SCAN_lowest_sites": {"cell 1": {"from_its_crystal_eV": -4.07, "charge_correction_in_that_eV": 0.4, "film's_bonds_changed": {"broken": {"In–O": 15}, "made": {"In–O": 13}}, "neighbours_Å": "O 2.47, O 2.61, O 2.62, O 2.71, O 2.75, O 2.76, O 2.85", "guest's_Bader_charge_e": 1.58, "cell's_moment_μB": 0, "highest_filled_level": {"over_the_film's_valence_edge_eV": -0.26, "share_on_the_guest": 0.06}, "atoms_within_3.6_Å_of_the_guest_xyz": "O 0.56 2.39 0.31; O 0.79 -1.61 -1.89; O -1.39 1.27 -1.82; O -1.82 -1.99 -0.27; O 1.81 -1.39 1.55; O -0.90 -0.76 2.49; O -2.69 0.75 0.59; In 2.46 2.20 -0.55; In -1.60 -2.56 1.70; In -0.88 -2.92 -1.90"}, "cell 2": {"from_its_crystal_eV": -6.16, "charge_correction_in_that_eV": 0.59, "film's_bonds_changed": {"broken": {"In–O": 20}, "made": {"In–O": 23}}, "neighbours_Å": "O 2.60, O 2.65, O 2.66, O 2.69, O 2.73, O 2.87, O 2.98, O 3.02", "guest's_Bader_charge_e": 1.6, "cell's_moment_μB": 0, "atoms_within_3.6_Å_of_the_guest_xyz": "O -0.17 -1.80 -1.87; O -0.95 2.24 1.05; O 2.29 0.50 1.27; O 0.58 1.16 -2.35; O -0.77 0.13 2.61; O -2.22 1.17 -1.40; O -0.48 -2.74 1.08; O -2.71 -1.29 0.36; In -1.63 -2.89 -0.72; In -1.82 -1.69 2.41; In 2.79 2.12 -0.17; O 2.76 -2.28 0.12; In 1.46 1.54 2.91"}}}}, "charges_with_no_value": {"0": "In r²SCAN an electron lies in the film, away from the guest, in most or all of the cells.", "+1": "In r²SCAN an electron lies in the film, away from the guest, in most or all of the cells."}, "run_times": ["the guest's starting places, by geometry alone, 2 runs: 5 s each on 4 vCPUs (AMD EPYC 9755).", "relaxations with a learned potential, and not DFT, 12 runs (106 atoms): 6 to 22 s each on one shared H100.", "relaxations at each charge, in r²SCAN at the searches' cutoff, in our DFT code, 2 runs (106 atoms): 33 to 35 s each on one H100.", "relaxations at each charge, in r²SCAN at the searches' cutoff, in our DFT code, 4 runs (106 atoms): 1 to 70 s each on 4 vCPUs (AMD EPYC 9755).", "single points in r²SCAN, then r²SCAN+rVV10, then PBEsol, with the search for lower states, in our DFT code, 4 runs (105 to 106 atoms): 98 to 175 s each on 8 vCPUs (AMD EPYC, AMD EPYC 9755).", "single points in HSE06, then DD-PBE0, with the search for lower states, in our DFT code, 2 runs (105 atoms): 24 to 28 s each on one H200.", "relaxations of the film with the guest taken out, in r²SCAN at the searches' cutoff, in our DFT code, 2 runs (105 atoms): 235 to 258 s each on 4 vCPUs (AMD EPYC 9755).", "single points in r²SCAN, with the search for lower states, in our DFT code, 2 runs (105 atoms): 65 to 83 s each on 8 vCPUs (AMD EPYC 9755).", "single points in HSE06, then DD-PBE0, with the search for lower states, in our DFT code, 2 runs (106 atoms): 29 to 31 s each on one H100.", "the free atom in r²SCAN, in our DFT code (1 atoms): 441 s on 8 vCPUs (AMD EPYC).", "the free atom in r²SCAN+rVV10, in our DFT code (1 atoms): 303 s on 8 vCPUs (AMD EPYC).", "the free atom in PBEsol, in our DFT code (1 atoms): 15 s on 8 vCPUs (AMD EPYC).", "the free atom in HSE06, in our DFT code (1 atoms): 33 s on 8 vCPUs (AMD EPYC).", "the free atom in DD-PBE0, in our DFT code (1 atoms): 52 s on 8 vCPUs (AMD EPYC).", "the guest's own crystal, relaxed in r²SCAN, in our DFT code (1 atoms): 53 s on 8 vCPUs (AMD EPYC).", "the guest's own crystal, relaxed in r²SCAN+rVV10, in our DFT code (1 atoms): 241 s on 8 vCPUs (AMD EPYC).", "the guest's own crystal, relaxed in PBEsol, in our DFT code (1 atoms): 17 s on 8 vCPUs (AMD EPYC)."]}